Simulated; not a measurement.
{"formula": "Ca4LuO(BO3)3", "space_group": "Cm", "property": "Seebeck coefficient against doping and temperature", "of": {"carriers": "holes"}, "method": {"name": "Boltzmann equation at a constant relaxation time, on r²SCAN's bands with spin–orbit coupling", "program": "The DFT code and BoltzTraP2 26.3.1", "known_error": "In our only tests with gaps over 1 eV in r²SCAN, on three oxides and TiCoSb, whose gaps reach 2.2 eV, it fell short of all 14 measured coefficients, typically by a third."}, "notes": ["r²SCAN puts lutetium's filled 4f level too high, which may make the holes too heavy. In our tests on 66 wide-gap oxides of Lu, their conductivity mass in r²SCAN was typically 1.5 times that on HSE06's bands, and in 20 it was over twice that.", "BoltzTraP2 interpolated the bands from 143 k-points that symmetry leaves distinct, and misses further points near the edges by about 1 meV.", "Each mass is that of one parabolic band with as many holes and the same conductivity or Seebeck coefficient.", "The values without an axis are for grains of all orientations side by side. In so low a symmetry the axes are the conductivity's principal ones, which are found anew at each doping and temperature.", "While one sign of carrier conducts, the coefficient depends on how the relaxation time changes with energy, and not on its length. The second set of values has scattering in proportion to the density of states, which in doped crystals missed measurements by more, nearly always falling short, and sometimes had the wrong sign.", "Doping only moves the Fermi level in the static crystal's bands, which is crude at 10²¹ per cm³. Phonon drag and polarons are left out, and whether the crystal can be so doped or so heated isn't calculated.", "The remaining notes are on the crystal's structure and ground state.", "The gap in r²SCAN is typically 20 to 30% too narrow, by our tests."], "caution": "Some of these results are doubtful; see the notes after them.", "structure": {"cell": {"a": 8.043, "b": 15.949, "c": 3.487, "beta": 101.05}, "sites": [["Ca", "4b", 0, 0.1116, 0], ["Ca", "4b", 0.1177, 0.3172, 0.3208], ["Lu", "2a", 0.3632, 0, 0.6772], ["B", "2a", 0.7293, 0, 0.3715], ["B", "4b", 0.306, 0.1935, 0.752], ["O", "2a", 0.1943, 0, 0.1], ["O", "2a", 0.5545, 0, 0.2754], ["O", "4b", 0.146, 0.1745, 0.5559], ["O", "4b", 0.3158, 0.4253, 0.4194], ["O", "4b", 0.3318, 0.2677, 0.9531], ["O", "4b", 0.4395, 0.1386, 0.7441]], "relaxed_in": "r²SCAN", "starting_structure": "a calculated one from the Open Quantum Materials Database"}, "values": {"net_doping_per_cm3": [1e+18, 1e+19, 1e+20, 1e+21], "seebeck_coefficient_microvolt_per_K": {"300 K": [753, 555, 356, 160], "600 K": [812, 614, 415, 217], "900 K": [850, 652, 454, 256]}, "seebeck_coefficient_with_scattering_by_density_of_states_microvolt_per_K": {"300 K": [695, 497, 300, 116], "600 K": [785, 586, 388, 194], "900 K": [838, 639, 441, 246]}, "seebeck_coefficient_by_axis_microvolt_per_K": {"best conducting": {"300 K": [749, 550, 352, 155], "600 K": [808, 610, 411, 213], "900 K": [848, 650, 451, 254]}, "second": {"300 K": [747, 549, 351, 154], "600 K": [794, 596, 397, 196], "900 K": [825, 626, 428, 228]}, "third": {"300 K": [798, 600, 401, 205], "600 K": [870, 672, 473, 276], "900 K": [904, 706, 507, 309]}}, "conductivity_over_relaxation_time_1e18_per_ohm_m_s": {"300 K": [0.0034, 0.034, 0.34, 2.8], "600 K": [0.0018, 0.018, 0.17, 1.6], "900 K": [0.0012, 0.012, 0.12, 1.1]}, "conductivity_over_relaxation_time_by_axis_1e18_per_ohm_m_s": {"best conducting": {"300 K": [0.0047, 0.047, 0.46, 3.9], "600 K": [0.0024, 0.024, 0.23, 2.1], "900 K": [0.0016, 0.016, 0.16, 1.5]}, "second": {"300 K": [0.0045, 0.045, 0.44, 3.7], "600 K": [0.0021, 0.021, 0.21, 1.9], "900 K": [0.0013, 0.013, 0.13, 1.2]}, "third": {"300 K": [0.001, 0.01, 0.1, 0.97], "600 K": [0.0008, 0.008, 0.08, 0.78], "900 K": [0.00072, 0.0072, 0.072, 0.71]}}, "fermi_level_below_the_valence_band_top_eV": {"300 K": [-0.17, -0.12, -0.05, 0.01], "600 K": [-0.41, -0.29, -0.17, -0.05], "900 K": [-0.66, -0.48, -0.3, -0.12]}, "conductivity_mass_in_electron_masses": {"300 K": [8.2, 8.3, 8.4, 9.9], "600 K": [16, 16, 16, 18], "900 K": [23, 23, 23, 25]}, "seebeck_mass_in_electron_masses": {"300 K": [7.5, 7.5, 7.4, 6.7], "600 K": [5.9, 5.9, 5.9, 5.5], "900 K": [5.3, 5.3, 5.3, 5.1]}, "highest_power_factor_over_relaxation_time_1e10_W_per_m_K2_s": {"300 K": 7.6, "600 K": 7.5, "900 K": 7.4}, "doping_at_that_power_factor_per_cm3": {"300 K": 7e+20, "600 K": 1e+21, "900 K": 1e+21}, "seebeck_coefficient_at_that_power_factor_microvolt_per_K": {"300 K": 190, "600 K": 217, "900 K": 256}, "gap_of_these_bands_eV": 5.12}, "ground_state": {"method": "r²SCAN", "program": "dft", "energy_above_hull_meV_per_atom": 7, "magnetic_order": "none"}, "notes_on_the_results": {"notes": ["The holes are so heavy that they may hop rather than move in bands, which the calculation assumes.", "The bands have a gap of 5.12 eV, against a gap of 5.12 eV without spin–orbit coupling.", "Within 0.3 eV of their top, the valence bands have maxima at Γ (one valley), at Γ (one valley, 0.10 eV lower), at Γ (one valley, 0.17 eV lower) and at a point near k = (0.17, 0, −0.27) (2 valleys, in one spin–orbit branch, 0.28 eV lower). Here k is in the reciprocal axes of the conventional cell. Valleys with a barrier of under 15 meV between them count as one. Where the coupling parts the spins, a valley that is named for a point may lie beside it.", "The highest power factor is sought among the dopings of 10¹⁷ to 10²¹ per cm³ that give the coefficient the carriers' own sign, and leave the Fermi level within 0.5 eV of the gap. At 600 and 900 K it is still rising at one of those limits."]}, "run_times": {"this_property": ["r²SCAN+SOC single point with band energies, 3 runs (18 atoms, 48 k-points): from 30 s (bands at 37 k-points) to 50 s (bands at 64 k-points) on 16 vCPUs (AMD EPYC), summing to 2.1 min.", "BoltzTraP2, band interpolation and Boltzmann transport (18 atoms, 30 bands, 143 irreducible k-points): 11 s on 4 vCPUs (Intel Xeon).", "BoltzTraP2, band interpolation and search for valleys (18 atoms, 30 bands, 143 irreducible k-points): 4 s on 4 vCPUs (Intel Xeon).", "Together these used 35 vCPU-minutes."]}}